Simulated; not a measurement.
{"formula": "Nb6PdAu", "space_group": "Cmmm", "property": "electric field gradients and quadrupole couplings", "method": {"name": "r²SCAN", "program": "our DFT code", "known_error": "These runs use's own PAW data, which differ from the ground state's."}, "notes": ["The gradients are for atoms at rest. Vzz is the tensor's principal value of largest size. A coupling is the size of eQVzz/h, for the isotope's tabulated quadrupole moment Q (Stone, IAEA, INDC(NDS)-0833, 2021). A site's number counts its element's sites in the structure's order.", "Spin–orbit coupling is left out, which can move the gradients at and beside Au. In our tests it moved some heavy elements' by next to nothing, and Bi's in Bi₂Se₃ by over half."], "caution": "Some of these results are doubtful; see the notes after them.", "structure": {"cell": {"a": 6.9, "b": 8.996, "c": 4.489}, "sites": [["Nb", "4e", 0.25, 0.25, 0], ["Nb", "4h", 0.242, 0, 0.5], ["Nb", "4j", 0, 0.2522, 0.5], ["Pd", "2a", 0, 0, 0], ["Au", "2b", 0.5, 0, 0]], "relaxed_in": "r²SCAN", "starting_structure": "a calculated one from the Alexandria database"}, "values": {"sites": {"Nb1": {"Vzz_1e21_V_per_m2": -2.23, "asymmetry": 0.94, "isotope": "93Nb", "quadrupole_coupling_size_MHz": 17.2, "highest_NQR_line_MHz": 2.66}, "Nb2": {"Vzz_1e21_V_per_m2": 2.1, "asymmetry": 0.9, "isotope": "93Nb", "quadrupole_coupling_size_MHz": 16.2, "highest_NQR_line_MHz": 2.52}, "Nb3": {"Vzz_1e21_V_per_m2": -7.87, "asymmetry": 0.03, "isotope": "93Nb", "quadrupole_coupling_size_MHz": 60.9, "highest_NQR_line_MHz": 10.1}, "Pd": {"Vzz_1e21_V_per_m2": 2.63, "asymmetry": 0.13, "isotope": "105Pd", "quadrupole_coupling_size_MHz": 42.0, "highest_NQR_line_MHz": 12.6}, "Au": {"Vzz_1e21_V_per_m2": 5.31, "asymmetry": 0.47, "Vzz_axis": "along a", "isotope": "197Au", "quadrupole_coupling_size_MHz": 70.2, "highest_NQR_line_MHz": 36.4}}}, "ground_state": {"method": "r²SCAN", "program": "our DFT code", "energy_above_hull_meV_per_atom": 87, "magnetic_order": "none"}, "notes_on_the_results": {"notes": ["By Löwdin's projections in our DFT code, Au's d orbitals hold 9.44 electrons, and dxy + dx²−y² − (dxz + dyz)/2 − dz² is −0.03, with z along the axis of Vzz. These counts move charge from anions to cations, so they compare only between sites with like neighbours, and to about 0.03 electron. A positive imbalance makes Vzz more positive, but uneven p orbitals, which aren't counted, often outweigh it.", "The gradient at Pd is what is left of large parts that cancel. In our repeats of gradients over 0.3 × 10²¹ V/m² that passed our other checks, our DFT code's and VASP's sizes differed by over a quarter at 3 of 36 sites of Pd.", "The gradient at Au is less sure than the known error says. Those of linear gold(I) were 11 to 38% too small, and those of square-planar gold(III) up to 1.9 mm/s off, most of all where the measured one is near zero.", "At Nb1, Nb2, Nb3 and Pd, a coarser mesh of k-points may change the gradient by up to a quarter, or by 0.04 × 10²¹ V/m² where it is small.", "Where the asymmetry is near 1, Vzz's sign and axis say little.", "The remaining notes are on the crystal's structure and ground state.", "Another structure of this formula, one built by analogy with a form of Nb₆PtAu, in space group Pm-3, lies 68 meV per atom below the crystal."]}, "run_times": {"this_property": ["Our DFT code, r²SCAN single point with electric field gradients (8 atoms, 2,880 k-points): 96 s on 4 vCPUs (Intel Xeon).", "Our DFT code, r²SCAN single point with electric field gradients on a coarser k-mesh as a check (8 atoms, 1,296 k-points): 63 s on 4 vCPUs (Intel Xeon).", "Our DFT code, r²SCAN single point (8 atoms, 648 k-points): 29 s on 4 vCPUs (Intel Xeon).", "Together these used 13 vCPU-minutes."]}}